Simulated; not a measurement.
{"property": "core-level binding energies and their shifts (XPS)", "surface": "α-cristobalite SiO₂(101) with 4.9 single silanols per nm²", "species": "What this step leaves on the surface.", "step": "First ligand exchange, on α-cristobalite SiO₂(101) with 4.9 single silanols per nm²: ZrCp(NMe₂)₃ binds at O–H and loses NMe₂ as HNMe₂", "equation": "O–H* + ZrCp(NMe₂)₃ → O–Zr(C₅H₅)(NMe₂)₂* + HNMe₂", "notation": "A star marks what is bound to the surface. Cp is cyclopentadienyl and NMe₂ is dimethylamido.", "molecules": ["ZrCp(NMe₂)₃, (cyclopentadienyl)tris(dimethylamido)zirconium", "HNMe₂, dimethylamine"], "structure_from": "r²SCAN+rVV10 in our DFT code relaxed it, after a search with a learned potential. In that functional the step's energy is -1.83 eV, where a negative one is downhill. That doesn't show that the step occurs, and the product may have lower forms.", "series": ["Core levels after a step on several surfaces: ZrCp(NMe₂)₃ binds at X–H and loses NMe₂ as HNMe₂, changing the surface", "Core levels after a step on α-cristobalite SiO₂(101) with 4.9 single silanols per nm²: M(C₅H₅)(NMe₂)₃ binds at O–H and loses NMe₂ as HNMe₂, changing the central atom M", "Core levels after a step on α-cristobalite SiO₂(101) with 4.9 single silanols per nm²: a precursor of Zr binds at O–H and loses NMe₂ as HNMe₂, changing the rest of the precursor", "Core levels after a step on α-cristobalite SiO₂(101) with 4.9 single silanols per nm²: ZrCp(NMe₂)₃ binds at O–H and loses L as HL, changing which ligand L reacts", "Core levels after a step on α-cristobalite SiO₂(101) with 4.9 single silanols per nm²: ZrCp(NMe₂)₃ loses one NMe₂ after another, the first as it arrives from the gas, changing the number of ligands already lost"], "slab": "The slab was cut from the bulk crystal, with two sheets of tetrahedra. Its lowest layers are held at the bulk's places, and their cut bonds are capped with H. Its top was annealed with the learned potential PET-MAD-S 1.6, and r²SCAN+rVV10 then chose among several forms. Here its cell has 64 O, 32 Si, 32 H, Zr, 9 C and 2 N in all, on 1.63 nm², which makes 0.61 of the added species per nm².", "definition": "A binding energy is the energy that takes one electron out of that atom's core shell, with the other electrons relaxed and the nuclei held, as in the main line of an X-ray photoelectron spectrum (XPS). It counts from the clean face's vacuum level, with the substrate's own lines held where they are on the clean face, as spectra are aligned in practice. A measured spectrum counts from the sample's Fermi level, and so lies several eV lower, so it's the distances between the lines here, the substrate's included, that compare with one. A shift is this line less the other, so that a positive one is a higher binding energy. Its initial-state part is the change in the depth of the shell's Kohn–Sham level without a hole, and its final-state part is the rest, which is negative where the hole is better screened. Satellites, multiplets and vibrations are left out.", "method": "Plane-wave PAW DFT in VASP 6.6.1, in r²SCAN, HSE06 and PBEsol, all on that one structure, with a cutoff of 450 eV, real-space projectors, Gaussian smearing of 0.05 eV, the Γ point, and the Coulomb kernel cut off across the vacuum. The PAW files are O, Si_GW, H, Zr_sv, C and N_GW. Each energy is the difference of two self-consistent total energies, with and without the hole (ΔSCF). The hole is spherical and has no spin, and the rest of the core is frozen. The runs have no spin. The electron leaves the slab. Our own classical correction turns the thin slab, with a hole in every cell, into a thick solid with one hole. It treats the hole as a charge in a layered dielectric (after Komsa and Pasquarello, Phys. Rev. Lett. 110, 095505, 2013), whose permittivity is the slab's own answer to a field in r²SCAN. With a hole the bands' fillings are held, with few or no empty bands, so VASP's warnings of too few bands and of their order are expected. The energy is minimised until a step gains under 3 meV, or for at most 16 steps (twice, if those still gain over 30), in PBEsol from the ground state's orbitals, and then in each other functional from the last one's. That aims at the state which grows out of the ground state, though where the hole pulls an empty level down, electrons can drift into it. Charges are Bader's, from critic2, and count the hole's own. They're only a rough guide to a shift, since a hole makes its atom's basin swell, and the border between two atoms of one element moves easily. So a species' gain of Bader electrons overstates what the hole draws from the slab, most of all where its atom is bonded to the surface. A bond here is a distance within about 0.4 Å of the sum of two covalent radii.", "scale": "The calculation gives only differences, so each functional is made to match one measured line of each element, which no shift depends on: Zr 3d5/2 at 178.8 eV from the Fermi level in zirconium (as given by the X-Ray Data Booklet), with HSE06 made to match r²SCAN on ZrCl4 gas instead; N 1s at 405.52 eV in NH3 gas (as given by Jana and Herbert, 2023); C 1s at 290.84 eV in CH4 gas (as given by Wang and Chong, 2025); O 1s at 539.9 eV in H2O gas (as given by Ozaki et al., 2016); Si 2p3/2 at 107.1 eV in SiH4 gas (our estimate from the 107.3 eV that Ozaki et al., 2016 give for Si 2p, which we take for the doublet's centre). ", "known_errors": "Our lab check was on OH, water and small molecules on oxides, half of them on TiO₂. r²SCAN missed 14 measured shifts between two lines of one element in one sample by 0.30 eV on average, or 11% of their mean size (HSE06 by 0.31 eV and PBEsol by 0.29 eV), and by 1.1 at most, and had the right sign in 14 of the 14 of 0.2 eV or more. It missed 4 distances between lines of unlike elements by 0.34 eV on average, or 0.16% (HSE06 by 0.26 eV and PBEsol by 0.53 eV), and by 0.5 at most. That met our own marks. It had no case like this one, with such a species on this sort of substrate, so these values' errors may be larger. A transition metal's own line in a compound is less sure: r²SCAN missed 6 measured shifts of Ti, Cr, Fe and Co between gases by 0.45 eV on average, or 18% (HSE06 by 0.30 eV). The scale of Zr is set in a metallic crystal, and carries over to other materials less well. On such scales r²SCAN's binding energies of gases were off from measurements by -0.1 to +0.1 eV for Sn, -1.2 to -0.3 eV for Ti, -1.1 to -0.3 eV for Cr, +0.3 to +0.4 eV for Fe and +0.2 to +0.9 eV for Co (at most 0.3%), and no other element was tested. A distance between such a line and another element's has that error too, and shifts between like compounds should be surer. On the molecules by which we chose the PAW files, r²SCAN's shifts differed on average from those of all-electron PySCF, whose whole core relaxes, by 0.05 eV for Zr (2%; 4 molecules; 0.05 eV in the final-state part alone), 0.04 eV for N (1%; 8 molecules; 0.02 eV in the final-state part alone), 0.05 eV for C (1%; 10 molecules; 0.03 eV in the final-state part alone), 0.03 eV for O (2%; 8 molecules; 0.05 eV in the final-state part alone) and 0.18 eV for Si (7%; 6 molecules; 0.11 eV in the final-state part alone). In tests on a few insulators and semiconductors, a line moved by 0.03 eV on average and 0.16 at most with the holes twice as far apart, at the same coverage (21 holes, in PBEsol); by 0.03 eV on average and 0.10 at most with a thicker slab (9 holes, in PBEsol); by 0.01 eV on average and 0.08 at most with a finer k-mesh (15 holes, in PBEsol); by 0.03 eV on average and 0.13 at most with a cutoff of 600 eV and exact projectors (9 holes, in r²SCAN). Between our thin slabs of one compound, the distance of the substrate's own lines from each other varies by up to about 0.4 eV (0.7 in SrTiO₃). No shift of a surface species from a free molecule was checked against measurements, and such a one also has the error of the face's vacuum level. The lines are for this coverage, and include the field of the species in the other cells. In three PBEsol tests outside metals, a quarter of the coverage moved a line by 0.14 to 0.37 eV, or 14 to 27% of the species' change to the vacuum level. A line also depends on its structure: bonds 0.02 Å shorter moved one molecule's Hf 4f by 0.22 eV.", "substrate": {"about": "Its own lines are of a hole on one atom near the clean slab's middle, which is only 4 Å under its outermost atoms, moved by their initial-state shifts to the mean of that element's atoms there.", "binding_energy_eV": {"Si 2p3/2": {"r²SCAN": 108.64, "HSE06": 108.69, "PBEsol": 108.4}, "O 1s": {"r²SCAN": 537.97, "HSE06": 537.95, "PBEsol": 537.94}}, "electronic_permittivity_in_the_slab's_middle_in_r²SCAN": 2.2, "change_of_the_vacuum_level_from_the_clean_face's_in_r²SCAN_eV": -0.66}, "lines": [{"line": "Zr 3d5/2", "atom": "Zr1", "which_is": "Zr in C9H17N2Zr, bonded to 2 N and 5 C, and to O of the surface", "atoms_like_it_with_itself": 1, "bond_lengths_ang": {"N": [2.02, 2.13], "C": [2.51, 2.51, 2.53, 2.54, 2.55], "surface O": [2.0]}, "height_over_the_clean_face's_outermost_heavy_atom_ang": 1.8, "binding_energy_eV": {"r²SCAN": 186.42, "HSE06": 186.36, "PBEsol": 186.12}, "shifts": [{"from": "free ZrCp(NMe2)3's Zr bonded to 3 N and 5 C", "eV": {"r²SCAN": 0.96, "HSE06": 0.96, "PBEsol": 0.93}, "initial-state_part_in_r²SCAN_eV": 1.35, "final-state_part_in_r²SCAN_eV": -0.39}], "in_r²SCAN": {"bader_charge_without_and_with_the_hole_e": [2.34, 2.24], "species'_gain_of_bader_electrons_with_the_hole": 0.2, "correction_for_the_hole's_images_already_included_eV": 2.28}}, {"line": "N 1s", "atom": "N2", "which_is": "N in C9H17N2Zr, bonded to 2 C and Zr", "atoms_like_it_with_itself": 2, "bond_lengths_ang": {"C": [1.46, 1.46], "Zr": [2.13]}, "hydrogen_bonds": ["accepted from O, 1.64 Å from the H"], "height_over_the_clean_face's_outermost_heavy_atom_ang": 2.1, "binding_energy_eV": {"r²SCAN": 403.48, "HSE06": 403.51, "PBEsol": 403.64}, "shifts": [{"from": "free ZrCp(NMe2)3's N bonded to 2 C and Zr (the mean of 3 such atoms, at 402.79 eV in r²SCAN, which lie from 402.59 to 402.92)", "eV": {"r²SCAN": 0.68, "HSE06": 0.71, "PBEsol": 0.65}, "initial-state_part_in_r²SCAN_eV": 1.13, "final-state_part_in_r²SCAN_eV": -0.45}], "in_r²SCAN": {"bader_charge_without_and_with_the_hole_e": [-1.3, -1.21], "species'_gain_of_bader_electrons_with_the_hole": 0.14, "range_of_the_like_atoms'_initial-state_shifts_from_this_one_eV": [0.0, 0.1], "correction_for_the_hole's_images_already_included_eV": 2.27}}, {"line": "C 1s", "atom": "C3", "which_is": "C in C9H17N2Zr, bonded to 3 H and N", "atoms_like_it_with_itself": 4, "bond_lengths_ang": {"H": [1.09, 1.1, 1.1], "N": [1.44]}, "height_over_the_clean_face's_outermost_heavy_atom_ang": 3.1, "binding_energy_eV": {"r²SCAN": 291.19, "HSE06": 291.2, "PBEsol": 291.15}, "shifts": [{"from": "free ZrCp(NMe2)3's C bonded to 3 H and N", "eV": {"r²SCAN": 0.38, "HSE06": 0.4, "PBEsol": 0.35}, "initial-state_part_in_r²SCAN_eV": 0.82, "final-state_part_in_r²SCAN_eV": -0.44}], "in_r²SCAN": {"bader_charge_without_and_with_the_hole_e": [0.46, -0.72], "species'_gain_of_bader_electrons_with_the_hole": 0.08, "range_of_the_like_atoms'_initial-state_shifts_from_this_one_eV": [-0.09, 0.15], "correction_for_the_hole's_images_already_included_eV": 2.33}}, {"line": "C 1s", "atom": "C4", "which_is": "C in C9H17N2Zr, bonded to H, 2 C and Zr", "atoms_like_it_with_itself": 5, "bond_lengths_ang": {"H": [1.08], "C": [1.41, 1.42], "Zr": [2.53]}, "height_over_the_clean_face's_outermost_heavy_atom_ang": 2.8, "binding_energy_eV": {"r²SCAN": 290.21, "HSE06": 290.34, "PBEsol": 290.25}, "shifts": [{"from": "free ZrCp(NMe2)3's C bonded to H, 2 C and Zr", "eV": {"r²SCAN": 0.38, "HSE06": 0.4, "PBEsol": 0.36}, "initial-state_part_in_r²SCAN_eV": 0.86, "final-state_part_in_r²SCAN_eV": -0.48}], "in_r²SCAN": {"bader_charge_without_and_with_the_hole_e": [-0.15, -1.29], "species'_gain_of_bader_electrons_with_the_hole": 0.09, "range_of_the_like_atoms'_initial-state_shifts_from_this_one_eV": [-0.05, 0.04], "correction_for_the_hole's_images_already_included_eV": 2.32}}, {"line": "O 1s", "atom": "O5", "which_is": "surface O bonded to Si, and to Zr of the species", "atoms_like_it_with_itself": 1, "bond_lengths_ang": {"Si": [1.6], "species Zr": [2.0]}, "height_over_the_clean_face's_outermost_heavy_atom_ang": -0.2, "binding_energy_eV": {"r²SCAN": 536.39, "HSE06": 536.36, "PBEsol": 536.42}, "shifts": [{"from": "the substrate's own line", "eV": {"r²SCAN": -1.58, "HSE06": -1.6, "PBEsol": -1.52}, "initial-state_part_in_r²SCAN_eV": -0.77, "final-state_part_in_r²SCAN_eV": -0.81}], "in_r²SCAN": {"bader_charge_without_and_with_the_hole_e": [-1.49, -0.85], "correction_for_the_hole's_images_already_included_eV": 2.14}}], "agreement_of_the_functionals": {"shifts_whose_sign_they_agree_on": 5, "shifts_whose_sign_they_disagree_on": 0, "their_mean_span": "0.05 eV, or 6% of the shifts' mean size"}, "clean_face's_top_atoms'_binding_energies_in_r²SCAN_eV": ["O bonded to H and Si, 0.3 Å deep: 538.52", "O bonded to 2 Si, 1.3 Å deep: 538.13", "O bonded to 2 Si, 1.9 Å deep: 538.04", "O bonded to 2 Si, 2.9 Å deep: 537.98"], "structure": {"about": "In Å, with z along the outward normal. The atoms with lines are numbered, and the rest of the species and the slab's nearest atoms follow.", "cell_ang": [[12.857, 0.0, 0.0], [-2.052, 12.692, 0.0], [0.0, 0.0, 23.0]], "atoms": ["Zr1 0.00 0.00 0.00", "N2 0.48 2.05 0.30", "C3 -2.86 -1.01 1.30", "C4 0.37 -2.27 1.06", "O5 0.04 -0.19 -1.99", "C 2.18 -0.88 0.87", "C 1.51 -1.98 0.28", "C 0.34 -1.34 2.14", "C 1.46 -0.49 2.02", "H 3.07 -0.41 0.49", "H 1.82 -2.51 -0.61", "H -0.36 -3.04 0.87", "H -0.41 -1.28 2.91", "H 1.71 0.33 2.67", "C -0.20 2.84 1.33", "C 1.88 2.45 0.19", "H 0.28 2.72 2.31", "H -0.18 3.91 1.07", "H -1.24 2.54 1.42", "H 1.97 3.50 -0.14", "H 2.41 2.36 1.15", "H 2.40 1.83 -0.54", "C -2.65 0.75 -0.31", "N -1.94 -0.20 0.53", "H -3.37 0.25 -0.97", "H -1.95 1.30 -0.95", "H -3.19 1.50 0.28", "H -2.32 -1.77 1.87", "H -3.44 -0.40 2.00", "H -3.58 -1.52 0.64", "Si -0.11 -0.77 -3.47", "H -0.07 2.83 -1.03", "H -2.53 3.26 -1.87", "O 3.66 0.10 -1.74", "H 3.55 -0.86 -1.80", "O 3.81 -3.18 -2.09", "O 0.46 0.30 -4.55", "O 0.74 -2.15 -3.61", "O -0.52 3.47 -1.69", "O -3.47 3.18 -2.12", "O -1.63 -1.18 -3.85", "O -4.14 -1.28 -3.07", "O -2.95 1.04 -3.65", "O 2.46 1.72 -3.49", "Si 3.79 0.86 -3.17", "H 4.71 -3.19 -1.72", "Si -3.09 -0.53 -4.04", "O 1.27 5.06 -3.03", "Si -3.73 2.45 -3.56", "Si 1.26 1.70 -4.58", "O -5.71 -3.04 -1.73"]}, "run_times": ["the ground state of a slab in VASP, in PBEsol and then r²SCAN and then HSE06, with its answer to a field (140 atoms): 1,893 s on 16 vCPUs (AMD EPYC).", "a core hole of a slab in VASP, in PBEsol and then r²SCAN and then HSE06, 5 runs (140 atoms): 914 to 1,329 s each on 16 vCPUs (AMD EPYC)."]}